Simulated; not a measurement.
{"formula": "Ra2PbThO6", "space_group": "R-3", "property": "relaxed structure and formation energy", "method": {"name": "r²SCAN", "program": "our DFT code", "known_error": "On oxides and halides in our tests, it missed measured formation enthalpies by 0.07 eV per atom and volumes by 1% on average."}, "notes": ["A learned potential took the relaxation's first steps, and DFT finished it. No distortion of lower symmetry was looked for, except any that an order of spins or orbitals brings, so the crystal may be unstable against one.", "The values with spin–orbit coupling rest on a further run, with no atom moved. All the others leave it out. In our tests on ThN and ThTe, the coupling raised the formation energy by 0.01 eV per atom in our DFT code, but by 0.06 and 0.03 in VASP.", "The hull is built from a list of measured and predicted phases of these elements, in the same method. Most of those were relaxed by a learned potential and then loosely by DFT, which in a few left the potential's cell as it was.", "In our tests the cohesive energies of Th to Cm missed by up to 1 eV per atom.", "Without spin–orbit coupling, which lowers free atoms of Tl, Pb, Bi and Po, the cohesive energy is too high.", "The formation energy is relative to bcc Ra, fcc Pb, fcc Th and O₂ molecules.", "Nearly all the compounds of Ra from which the hull is built are copies of like elements' compounds, so a missing competing phase is likelier than usual.", "The gap in r²SCAN is typically 20 to 30% too narrow, by our tests.", "With spin–orbit coupling a gap in r²SCAN is usually too narrow, so it needn't be nearer the real one than the gap without."], "caution": "Some of these results are doubtful; see the notes after them.", "values": {"formation_energy_eV_per_atom": -2.736, "energy_above_hull_meV_per_atom": 8, "cohesive_energy_eV_per_atom": 5.61, "band_gap_eV": 2.77, "gap_is_direct": false, "least_direct_gap_eV": 3.24, "density_g_per_cm3": 9.32, "volume_Å3_per_atom": 17.58, "magnetic_order": "none", "formation_energy_with_spin_orbit_eV_per_atom": -2.711, "band_gap_with_spin_orbit_eV": 2.49, "least_direct_gap_with_spin_orbit_eV": 3.28, "dimensions_of_bonding": 3, "is_polar": false, "nearest_neighbours_Å": {"Pb–O": 2.19, "Th–O": 2.29, "Ra–O": 2.9}, "neighbours": {"Ra": "12 O at 2.90 to 3.40 Å [RaO₁₂ cuboctahedron]", "Pb": "6 O at 2.19 Å [PbO₆ octahedron]", "Th": "6 O at 2.29 Å [ThO₆ octahedron]", "O": "1 Pb at 2.19 Å, 1 Th at 2.29 Å and 4 Ra at 2.90 to 3.40 Å"}, "shortest_distances_of_other_pairs_Å": {"Ra–Pb": 3.83, "Ra–Th": 3.84}, "lowest_mixture_of_other_formulas": [{"formula": "Ra2PbO4", "space_group": "I4/mmm", "share_of_atoms": 0.7, "formation_energy_eV_per_atom": -2.123, "structure_is_by_analogy": true}, {"formula": "ThO2", "space_group": "Fm-3m", "share_of_atoms": 0.3, "formation_energy_eV_per_atom": -4.194, "structure_is_from": "the Materials Project"}], "energy_above_that_mixture_meV_per_atom": 8}, "structure": {"cell": {"a": 6.302, "c": 15.339}, "sites": [["Ra", "6c", 0, 0, 0.2494], ["Pb", "3a", 0, 0, 0], ["Th", "3b", 0, 0, 0.5], ["O", "18f", 0.008, 0.4641, 0.7485]], "relaxed_in": "r²SCAN", "before_relaxation": {"source": "a guess, made by putting other elements into another crystal's structure, with its cell estimated from like compounds, by learned potentials and a fit to DFT's volumes", "space_group": "R-3", "cell": {"a": 6.373, "c": 15.486}, "sites": [["Ra", "6c", 0, 0, 0.2496], ["Pb", "3a", 0, 0, 0], ["Th", "3b", 0, 0, 0.5], ["O", "18f", 0.0056, 0.45, 0.7494]]}}, "notes_on_the_results": {"notes": ["Through its 12 O, Ra shares faces with 6 Ra, 4 Pb and 4 Th, and corners with 12 Ra. Through its 6 O, Pb shares faces with 8 Ra, and corners with 6 Th. Through its 6 O, Th shares faces with 8 Ra, and corners with 6 Pb.", "Another structure of this formula, one built by analogy with a form of Ba₂PbPuO₆, in space group Fm-3m, lies 5 meV per atom above the crystal, which counts as a tie, and has nearly the same volume.", "The relaxed crystal is itself among the listed phases, one built by analogy with a form of Ba₂PbCeO₆.", "Radium and thorium have no stable isotopes, so this crystal is radioactive.", "No moments survive from a start with parallel spins.", "The band gap is indirect, from the zone-boundary point k = (0, 0, 1.5) to the zone-boundary point k = (0, 0.5, 1). The least direct gap lies at the zone-boundary point k = (0, 0.5, 1). Here k is in the reciprocal axes of the conventional cell."]}, "run_times": {"relaxation_and_ground_state": ["The learned potential PET-MAD, first guess at the structure, which DFT may not use (10 atoms): 23 s on 4 vCPUs (Intel Xeon).", "Our DFT code, r²SCAN single point, 3 runs (10 atoms): from 6 s (50 k-points) to 26 s (4×4×4 k-mesh, spin-polarised) on 4 vCPUs (Intel Xeon), summing to 57 s.", "Our DFT code, r²SCAN relaxation (10 atoms, 4×4×4 k-mesh, 7 steps): 39 s on 4 vCPUs (Intel Xeon).", "Our DFT code, r²SCAN single point with band energies, 2 runs (10 atoms, 4×4×4 k-mesh): 13 s (bands at 48 k-points) and 26 s (bands at 80 k-points) on 4 vCPUs (Intel Xeon).", "Our DFT code, r²SCAN+SOC single point with band energies, 2 runs (10 atoms, 50 k-points): 15 s (bands at 8 k-points) and 1.8 min (with a search for the band edges over many further k-points) on 16 vCPUs (Intel Xeon).", "Together these used 43 vCPU-minutes."]}}